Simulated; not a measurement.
{"formula": "Na2NiFeF7", "space_group": "Imma", "property": "electric field gradients and quadrupole couplings", "method": {"name": "r²SCAN+U (U = 2.4 eV on Ni and 2.5 eV on Fe)", "program": "our DFT code", "known_error": "In our tests on 74 crystals, none a known magnet or with a U, 83 quadrupole couplings lay typically 10% from the measured ones, but small ones can be far off, and in four salts with nearly degenerate d orbitals Fe's Mössbauer splittings were mostly 1.6 to 3 times too large."}, "notes": ["The gradients are for atoms at rest. Vzz is the tensor's principal value of largest size. A coupling is the size of eQVzz/h, for the isotope's tabulated quadrupole moment Q (Stone, IAEA, INDC(NDS)-0833, 2021). A site's number counts its element's sites in the structure's order.", "The gradient at Ni is less sure than the known error says. In our repeats of gradients over 0.3 × 10²¹ V/m² that passed our other checks, our DFT code's and VASP's sizes differed by over a quarter at 17 of 48 sites of Ni and 12 of 44 of Ir, against 4% of all others.", "The gradients are those of the magnetic state, whose order, uneven filling of the orbitals or slight distortion can give a site a gradient or an asymmetry that the structure's symmetry forbids. Where it makes a site's atoms differ, the largest is given. An NQR line leaves out the hyperfine field of that order, which would split it.", "The remaining notes are on the crystal's structure and ground state.", "In our tests on five chlorides and bromides, the gap in r²SCAN with a U was up to 1.5 eV too narrow. We have tested no fluoride, whose gap may be several eV too narrow.", "r²SCAN+U can choose the wrong magnetic order, or give one to a crystal that really has none."], "values": {"sites": {"Na1": {"Vzz_1e21_V_per_m2": -1.52, "asymmetry": 0.4, "Vzz_axis": "towards a neighbouring F", "isotope": "23Na", "quadrupole_coupling_size_MHz": 3.82, "highest_NQR_line_MHz": 1.96}, "Na2": {"Vzz_1e21_V_per_m2": 0.93, "asymmetry": 0.13, "Vzz_axis": "at 84° to its shortest bond (to F)", "isotope": "23Na", "quadrupole_coupling_size_MHz": 2.33, "highest_NQR_line_MHz": 1.17}, "Ni": {"Vzz_1e21_V_per_m2": -2.71, "asymmetry": 0.05, "isotope": "61Ni", "quadrupole_coupling_size_MHz": 10.6, "highest_NQR_line_MHz": 5.31}, "Fe": {"Vzz_1e21_V_per_m2": 3.18, "asymmetry": 0.33}, "F1": {"Vzz_1e21_V_per_m2": 7.3, "asymmetry": 0.49}, "F2": {"Vzz_1e21_V_per_m2": 6.24, "asymmetry": 0.06}, "F3": {"Vzz_1e21_V_per_m2": 7.76, "asymmetry": 0.48}}}, "structure": {"cell": {"a": 7.198, "b": 10.289, "c": 7.44}, "sites": [["Na", "4a", 0, 0, 0], ["Na", "4c", 0.25, 0.25, 0.25], ["Ni", "4d", 0.25, 0.25, 0.75], ["Fe", "4b", 0, 0, 0.5], ["F", "4e", 0, 0.25, 0.8537], ["F", "8h", 0, 0.0918, 0.2688], ["F", "16j", 0.1998, 0.1161, 0.5638]], "relaxed_in": "r²SCAN+U (U = 2.4 eV on Ni and 2.5 eV on Fe)", "starting_structure": "a calculated one from the Materials Project"}, "ground_state": {"method": "r²SCAN+U", "program": "our DFT code", "energy_above_hull_meV_per_atom": 2, "magnetic_order": "ferrimagnetic"}, "run_times": {"this_property": ["Our DFT code, r²SCAN+U single point with electric field gradients (22 atoms, 144 k-points, spin-polarised): 29 s on 16 vCPUs (AMD EPYC)."]}}